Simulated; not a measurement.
{"formula": "Sc3Ru2Ga4", "space_group": "C2/m", "property": "optical response and colour of a metal", "method": {"name": "r²SCAN", "program": "dft", "known_error": "In our tests on 21 metals, its reflectance near 633 nm missed the measured one by 4 percentage points in the median, but by 19 to 28 in copper, TiN and AuAl₂, and in an earlier test by 38 in VN."}, "notes": ["The spectrum is that of independent particles, without local fields or spin–orbit coupling. The free electrons' damping isn't calculated, but taken as 0.1 eV. The transitions between bands are smeared by 0.1 eV, and their lifetimes, which would smooth peaks and dips, are left out.", "A reflectance is a flat surface's at normal incidence, and the colour is that of its mirror reflection in daylight. They and ε are means over polarisations. The film is free-standing and has that mean ε, and the sunlight is AM1.5G. The sphere is far smaller than the wavelength, and a value for a range is a mean over photon energy.", "The lowest plasmon is taken as the first energy at which ε₁ rises through zero with an ε₂ under 2, or under 5 if that zero is sharp. The strongest peak of energy loss can lie far higher. Over 8 eV ε₁ often grazes zero, so the plasmon can be many eV wide, and another zero could have counted. Its energy hasn't been tested against measurement."], "structure": {"cell": {"a": 10.195, "b": 4.322, "c": 8.1, "beta": 121.27}, "sites": [["Sc", "2a", 0, 0, 0], ["Sc", "4i", 0.3379, 0, 0.3275], ["Ru", "4i", 0.3669, 0, 0.6908], ["Ga", "4i", 0.0753, 0, 0.4059], ["Ga", "4i", 0.3168, 0, 0.9706]], "relaxed_in": "r²SCAN", "starting_structure": "a calculated one from the Alexandria database"}, "values": {"unscreened_plasma_energy_of_free_electrons_eV": 2.66, "least_unscreened_plasma_energy_over_polarisations_eV": 2.01, "polarisation_of_plasmon_and_onset": "in the direction in which the crystal conducts best", "lowest_plasmon_eV": 16.5, "interband_onset_eV": null, "reflectance_percent": {"450 nm": 50, "550 nm": 52, "633 nm": 54, "650 nm": 54}, "permittivity_at_633_nm": {"ε1": 2.9, "ε2": 24}, "interband_ε2": {"0.5 eV": 26, "0.75 eV": 31, "1 eV": 32, "1.25 eV": 27, "1.5 eV": 32, "2 eV": 23, "3 eV": 17, "5 eV": 9.6}, "colour_CIELAB": {"L*": 77, "a*": 2, "b*": 2, "C*": 3}, "sunlight_absorbed_by_an_opaque_piece_percent": 46, "daylight_through_a_10_nm_film_percent": 22, "width_of_hyperbolic_range_eV": 0.0, "absorption_of_a_small_sphere_in_water_um2_per_um3": {"400 to 700 nm": 13, "700 to 1350 nm": 4.0}, "mean_interband_ε2_from_800_to_2500_nm": 30}, "ground_state": {"method": "r²SCAN", "program": "dft", "energy_above_hull_meV_per_atom": 40, "magnetic_order": "none"}, "notes_on_the_results": {"notes": ["The free electrons' plasma energy is 2.66 eV (3.1 along b, 2.7 at 19° from a and 2.0 at 50° from c). The plasmon is given for light polarised in the direction in which the crystal conducts best. That polarisation's ε₁ first rises through zero at 0.50 eV, but with an ε₂ of 36 that is too damped to count as a plasmon. The lowest zero that is sharp, or has little loss, is the plasmon at 16.50 eV.", "Up to 8 eV, the mean ε₂ of the transitions between bands has a local peak of 31 at 0.9 eV. For light polarised in the direction in which the crystal conducts best, the ε₂ of the transitions between bands is already over 1 at 0.3 eV, the lowest energy that is looked at, so no onset is given. A clear window, in which it stays under 1 just above the plasmon, is looked for only where the plasmon lies under 5 eV.", "At 633 nm, by axis, ε is −0.60 + 29i at 46° from c, 0.70 + 24i along b and 8.7 + 19i at 15° from a. Depending on the polarisation, the reflectance runs from 47 to 60%, a contrast of 13 points.", "The absorption of a small sphere of it in water has no strong, clear peak between 0.5 and 5 eV, but rises to 55 μm² per μm³ by 5 eV. The sphere's plasmon needs ε₁ near −3.5 and a small ε₂.", "From 1.93 eV to 3.30 eV, ε₁ is negative for one polarisation and positive for another, and that is the widest of several such stretches. But to count as hyperbolic it has to be larger in size than ε₂ in both, and no such range is 0.05 eV wide. Within that stretch it comes nearest at 2.88 eV, where ε is −2.2 + 16i at 57° from a and 5.2 + 20i at 25° from c."]}, "run_times": {"this_property": ["r²SCAN single point with independent-particle optics (9 atoms, 400 k-points, 200-point k-mesh for the optics, 131 bands, k·p interpolation between the k-points): 1.9 min on 4 vCPUs (AMD EPYC)."]}}